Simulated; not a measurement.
{"series": "Core levels after adsorption of Al2Cl6 on the metals, nitrides and oxides that meet in selective deposition", "what_changes": "the surface", "about": "These values are gathered from the members' own records, and the series may have further members that aren't given here. A pair of members is compared in the methods that have both. The methods disagree on it if two put it in opposite orders, each by more than any stated margin, and it's otherwise too close to tell if one is within that margin. Signs are counted likewise. A percentage is null where the mean size is within the margin. Agreement between methods doesn't show that they're right.", "quantities": [{"quantity": "shift from free Al2Cl6's Al bonded to 4 Cl, in eV", "methods_and_checks": ["Plane-wave PAW DFT in VASP 6.6.1, as the difference of total energies with and without a core hole, corrected on a surface for the hole's periodic images. Each functional takes the same structure, which r²SCAN+rVV10 in our DFT code relaxed, mostly from a learned potential's proposal. Each element's binding energies are tied to one measured line, so the functionals' agreement on their size shows little, and it's their changes between members that test them. The runs have a frozen core, and on our test molecules r²SCAN's 2p shifts of Al, Si, P and S were on average 6 to 7% larger than all-electron PySCF's, by up to 0.6 eV, and some metals' were off by as large a share or more. A small shift whose initial- and final-state parts nearly cancel can be off by a larger one. A member with unlike atoms of an element gives the sort that its note names. Unless the quantity names an element, that atom can be of another element from one member to the next, as the one that binds comes first. Outside metals each face has its own zero, its vacuum level, so a change of binding energy between faces includes that of their potentials, and spectra wouldn't show it as it stands. Members can differ in their site and coverage, and their own records have the known errors."], "members": [{"member": "bare Cu(111)", "note": "2p3/2 of Al in Al2Cl6, bonded to 3 Cl, and to 3 Cu of the surface; counted from free Al2Cl6's Al bonded to 4 Cl; its own record has a doubt; its sort is unchecked against measurements", "r²SCAN": -3.67, "RPBE": -3.69, "PBEsol": -3.45}, {"member": "hydroxylated α-Al₂O₃(0001), with 15.3 bridging OH per nm²", "note": "2p3/2 of Al in Al2Cl6, bonded to 3 Cl, and to 3 O of the surface; counted from free Al2Cl6's Al bonded to 4 Cl; its own record has a doubt; its sort is unchecked against measurements", "r²SCAN": -3.52, "HSE06": -3.56, "PBEsol": -3.55}, {"member": "α-cristobalite SiO₂(101) with 4.9 single silanols per nm²", "note": "2p3/2 of Al in Al2Cl6, bonded to 3 Cl, and to O of the surface; counted from free Al2Cl6's Al bonded to 4 Cl; its own record has a doubt; its sort is unchecked against measurements", "r²SCAN": -0.96, "HSE06": -0.95, "PBEsol": -0.98}], "agreement": {"margin": 0.1, "all methods": {"on_each_member's_sign": {"agree": 3, "disagree": 0}, "on_each_pair's_order": {"agree": 2, "disagree": 0, "too_close_to_tell": 1}}, "PBEsol against r²SCAN": {"on_each_member's_sign": {"agree": 3, "disagree": 0}, "on_each_pair's_order": {"agree": 2, "disagree": 0, "too_close_to_tell": 1}, "mean_difference": 0.0567, "mean_absolute_difference_as_percent_of_the_mean_size": 3.3, "mean_absolute_difference_in_changes_between_members_as_percent_of_their_mean_size": 9.2}, "HSE06 against r²SCAN": {"on_each_member's_sign": {"agree": 2, "disagree": 0}, "on_each_pair's_order": {"agree": 1, "disagree": 0}, "mean_difference": -0.015, "mean_absolute_difference_as_percent_of_the_mean_size": 1.1, "mean_absolute_difference_in_changes_between_members_as_percent_of_their_mean_size": 2.0}}}, {"quantity": "shift from free Al2Cl6's Cl bonded to Al, in eV", "methods_and_checks": ["Plane-wave PAW DFT in VASP 6.6.1, as the difference of total energies with and without a core hole, corrected on a surface for the hole's periodic images. Each functional takes the same structure, which r²SCAN+rVV10 in our DFT code relaxed, mostly from a learned potential's proposal. Each element's binding energies are tied to one measured line, so the functionals' agreement on their size shows little, and it's their changes between members that test them. The runs have a frozen core, and on our test molecules r²SCAN's 2p shifts of Al, Si, P and S were on average 6 to 7% larger than all-electron PySCF's, by up to 0.6 eV, and some metals' were off by as large a share or more. A small shift whose initial- and final-state parts nearly cancel can be off by a larger one. A member with unlike atoms of an element gives the sort that its note names. Unless the quantity names an element, that atom can be of another element from one member to the next, as the one that binds comes first. Outside metals each face has its own zero, its vacuum level, so a change of binding energy between faces includes that of their potentials, and spectra wouldn't show it as it stands. Members can differ in their site and coverage, and their own records have the known errors."], "members": [{"member": "bare Cu(111)", "note": "2p3/2 of Cl in Al2Cl6, bonded to Al, and to Cu of the surface; the mean of 1 at -2.76 and 2 at -2.06 in r²SCAN; counted from free Al2Cl6's Cl bonded to Al; its own record has a doubt; its sort is unchecked against measurements", "r²SCAN": -2.3, "RPBE": -2.45, "PBEsol": -2.27}, {"member": "hydroxylated α-Al₂O₃(0001), with 15.3 bridging OH per nm²", "note": "2p3/2 of Cl in Al2Cl6, bonded to Al; the mean of 3 at -4.00 and 2 at -3.41 in r²SCAN; counted from free Al2Cl6's Cl bonded to Al; its own record has a doubt; its sort is unchecked against measurements", "r²SCAN": -3.76, "HSE06": -3.81, "PBEsol": -3.7}, {"member": "α-cristobalite SiO₂(101) with 4.9 single silanols per nm²", "note": "2p3/2 of Cl in Al2Cl6, bonded to Al; counted from free Al2Cl6's Cl bonded to Al; its own record has a doubt; its sort is unchecked against measurements", "r²SCAN": -0.93, "HSE06": -0.93, "PBEsol": -0.95}], "agreement": {"margin": 0.1, "all methods": {"on_each_member's_sign": {"agree": 3, "disagree": 0}, "on_each_pair's_order": {"agree": 3, "disagree": 0}}, "PBEsol against r²SCAN": {"on_each_member's_sign": {"agree": 3, "disagree": 0}, "on_each_pair's_order": {"agree": 3, "disagree": 0}, "mean_difference": 0.0233, "mean_absolute_difference_as_percent_of_the_mean_size": 1.6, "mean_absolute_difference_in_changes_between_members_as_percent_of_their_mean_size": 2.8}, "HSE06 against r²SCAN": {"on_each_member's_sign": {"agree": 2, "disagree": 0}, "on_each_pair's_order": {"agree": 1, "disagree": 0}, "mean_difference": -0.025, "mean_absolute_difference_as_percent_of_the_mean_size": 1.1, "mean_absolute_difference_in_changes_between_members_as_percent_of_their_mean_size": 1.8}}}, {"quantity": "shift from free Al2Cl6's Cl bonded to 2 Al, in eV", "methods_and_checks": ["Plane-wave PAW DFT in VASP 6.6.1, as the difference of total energies with and without a core hole, corrected on a surface for the hole's periodic images. Each functional takes the same structure, which r²SCAN+rVV10 in our DFT code relaxed, mostly from a learned potential's proposal. Each element's binding energies are tied to one measured line, so the functionals' agreement on their size shows little, and it's their changes between members that test them. The runs have a frozen core, and on our test molecules r²SCAN's 2p shifts of Al, Si, P and S were on average 6 to 7% larger than all-electron PySCF's, by up to 0.6 eV, and some metals' were off by as large a share or more. A small shift whose initial- and final-state parts nearly cancel can be off by a larger one. A member with unlike atoms of an element gives the sort that its note names. Unless the quantity names an element, that atom can be of another element from one member to the next, as the one that binds comes first. Outside metals each face has its own zero, its vacuum level, so a change of binding energy between faces includes that of their potentials, and spectra wouldn't show it as it stands. Members can differ in their site and coverage, and their own records have the known errors."], "members": [{"member": "bare Cu(111)", "note": "2p3/2 of Cl in Al2Cl6, bonded to 2 Al; counted from free Al2Cl6's Cl bonded to 2 Al; its own record has a doubt; its sort is unchecked against measurements", "r²SCAN": -2.58, "RPBE": -2.72, "PBEsol": -2.55}, {"member": "hydroxylated α-Al₂O₃(0001), with 15.3 bridging OH per nm²", "note": "2p3/2 of Cl in Al2Cl6, bonded to 2 Al; counted from free Al2Cl6's Cl bonded to 2 Al; its own record has a doubt; its sort is unchecked against measurements", "r²SCAN": -4.34, "HSE06": -4.4, "PBEsol": -4.25}, {"member": "α-cristobalite SiO₂(101) with 4.9 single silanols per nm²", "note": "2p3/2 of Cl in Al2Cl6, bonded to 2 Al; counted from free Al2Cl6's Cl bonded to 2 Al; its own record has a doubt; its sort is unchecked against measurements", "r²SCAN": -1.34, "HSE06": -1.35, "PBEsol": -1.36}], "agreement": {"margin": 0.1, "all methods": {"on_each_member's_sign": {"agree": 3, "disagree": 0}, "on_each_pair's_order": {"agree": 3, "disagree": 0}}, "PBEsol against r²SCAN": {"on_each_member's_sign": {"agree": 3, "disagree": 0}, "on_each_pair's_order": {"agree": 3, "disagree": 0}, "mean_difference": 0.0333, "mean_absolute_difference_as_percent_of_the_mean_size": 1.7, "mean_absolute_difference_in_changes_between_members_as_percent_of_their_mean_size": 3.7}, "HSE06 against r²SCAN": {"on_each_member's_sign": {"agree": 2, "disagree": 0}, "on_each_pair's_order": {"agree": 1, "disagree": 0}, "mean_difference": -0.035, "mean_absolute_difference_as_percent_of_the_mean_size": 1.2, "mean_absolute_difference_in_changes_between_members_as_percent_of_their_mean_size": 1.7}}}, {"quantity": "shift from the substrate's own line, of a surface atom that the species has changed, in eV", "methods_and_checks": ["Plane-wave PAW DFT in VASP 6.6.1, as the difference of total energies with and without a core hole, corrected on a surface for the hole's periodic images. Each functional takes the same structure, which r²SCAN+rVV10 in our DFT code relaxed, mostly from a learned potential's proposal. Each element's binding energies are tied to one measured line, so the functionals' agreement on their size shows little, and it's their changes between members that test them. The runs have a frozen core, and on our test molecules r²SCAN's 2p shifts of Al, Si, P and S were on average 6 to 7% larger than all-electron PySCF's, by up to 0.6 eV, and some metals' were off by as large a share or more. A small shift whose initial- and final-state parts nearly cancel can be off by a larger one. A member with unlike atoms of an element gives the sort that its note names. Unless the quantity names an element, that atom can be of another element from one member to the next, as the one that binds comes first. Outside metals each face has its own zero, its vacuum level, so a change of binding energy between faces includes that of their potentials, and spectra wouldn't show it as it stands. Members can differ in their site and coverage, and their own records have the known errors."], "members": [{"member": "bare Cu(111)", "note": "2p3/2 of surface Cu bonded to 9 Cu, and to Al of the species; its own record has a doubt; its sort is unchecked against measurements", "r²SCAN": -0.01, "RPBE": -0.02, "PBEsol": -0.02}, {"member": "hydroxylated α-Al₂O₃(0001), with 15.3 bridging OH per nm²", "note": "1s of surface O bonded to H and 2 Al, and to Al of the species; its own record has a doubt; its sort is unchecked against measurements", "r²SCAN": 2.25, "HSE06": 2.26, "PBEsol": 2.09}, {"member": "α-cristobalite SiO₂(101) with 4.9 single silanols per nm²", "note": "1s of surface O bonded to H and Si, and to Al of the species; its own record has a doubt; its sort is unchecked against measurements", "r²SCAN": 2.43, "HSE06": 2.45, "PBEsol": 2.31}], "agreement": {"margin": 0.1, "all methods": {"on_each_member's_sign": {"agree": 2, "disagree": 0, "too_close_to_tell": 1}, "on_each_pair's_order": {"agree": 3, "disagree": 0}}, "PBEsol against r²SCAN": {"on_each_member's_sign": {"agree": 2, "disagree": 0, "too_close_to_tell": 1}, "on_each_pair's_order": {"agree": 3, "disagree": 0}, "mean_difference": -0.0967, "mean_absolute_difference_as_percent_of_the_mean_size": 6.2, "mean_absolute_difference_in_changes_between_members_as_percent_of_their_mean_size": 6.1}, "HSE06 against r²SCAN": {"on_each_member's_sign": {"agree": 2, "disagree": 0}, "on_each_pair's_order": {"agree": 1, "disagree": 0}, "mean_difference": 0.015, "mean_absolute_difference_as_percent_of_the_mean_size": 0.6, "mean_absolute_difference_in_changes_between_members_as_percent_of_their_mean_size": 5.6}}}, {"quantity": "Al 2p3/2 binding energy from the clean face's vacuum level, in eV", "methods_and_checks": ["Plane-wave PAW DFT in VASP 6.6.1, as the difference of total energies with and without a core hole, corrected on a surface for the hole's periodic images. Each functional takes the same structure, which r²SCAN+rVV10 in our DFT code relaxed, mostly from a learned potential's proposal. Each element's binding energies are tied to one measured line, so the functionals' agreement on their size shows little, and it's their changes between members that test them. The runs have a frozen core, and on our test molecules r²SCAN's 2p shifts of Al, Si, P and S were on average 6 to 7% larger than all-electron PySCF's, by up to 0.6 eV, and some metals' were off by as large a share or more. A small shift whose initial- and final-state parts nearly cancel can be off by a larger one. A member with unlike atoms of an element gives the sort that its note names. Unless the quantity names an element, that atom can be of another element from one member to the next, as the one that binds comes first. Outside metals each face has its own zero, its vacuum level, so a change of binding energy between faces includes that of their potentials, and spectra wouldn't show it as it stands. Members can differ in their site and coverage, and their own records have the known errors."], "members": [{"member": "hydroxylated α-Al₂O₃(0001), with 15.3 bridging OH per nm²", "note": "2p3/2 of Al in Al2Cl6, bonded to 3 Cl, and to 3 O of the surface; its own record has a doubt; its sort is unchecked against measurements", "r²SCAN": 79.09, "HSE06": 79.02, "PBEsol": 78.77}, {"member": "α-cristobalite SiO₂(101) with 4.9 single silanols per nm²", "note": "2p3/2 of Al in Al2Cl6, bonded to 3 Cl, and to O of the surface; its own record has a doubt; its sort is unchecked against measurements", "r²SCAN": 81.65, "HSE06": 81.63, "PBEsol": 81.34}], "agreement": {"margin": 0.1, "all methods": {"on_each_member's_sign": {"agree": 2, "disagree": 0}, "on_each_pair's_order": {"agree": 1, "disagree": 0}}, "HSE06 against r²SCAN": {"on_each_member's_sign": {"agree": 2, "disagree": 0}, "on_each_pair's_order": {"agree": 1, "disagree": 0}, "mean_difference": -0.045, "mean_absolute_difference_as_percent_of_the_mean_size": 0.1, "mean_absolute_difference_in_changes_between_members_as_percent_of_their_mean_size": 2.0}, "PBEsol against r²SCAN": {"on_each_member's_sign": {"agree": 2, "disagree": 0}, "on_each_pair's_order": {"agree": 1, "disagree": 0}, "mean_difference": -0.315, "mean_absolute_difference_as_percent_of_the_mean_size": 0.4, "mean_absolute_difference_in_changes_between_members_as_percent_of_their_mean_size": 0.4}}}, {"quantity": "Cl 2p3/2 binding energy from the clean face's vacuum level, in eV", "methods_and_checks": ["Plane-wave PAW DFT in VASP 6.6.1, as the difference of total energies with and without a core hole, corrected on a surface for the hole's periodic images. Each functional takes the same structure, which r²SCAN+rVV10 in our DFT code relaxed, mostly from a learned potential's proposal. Each element's binding energies are tied to one measured line, so the functionals' agreement on their size shows little, and it's their changes between members that test them. The runs have a frozen core, and on our test molecules r²SCAN's 2p shifts of Al, Si, P and S were on average 6 to 7% larger than all-electron PySCF's, by up to 0.6 eV, and some metals' were off by as large a share or more. A small shift whose initial- and final-state parts nearly cancel can be off by a larger one. A member with unlike atoms of an element gives the sort that its note names. Unless the quantity names an element, that atom can be of another element from one member to the next, as the one that binds comes first. Outside metals each face has its own zero, its vacuum level, so a change of binding energy between faces includes that of their potentials, and spectra wouldn't show it as it stands. Members can differ in their site and coverage, and their own records have the known errors."], "members": [{"member": "hydroxylated α-Al₂O₃(0001), with 15.3 bridging OH per nm²", "note": "2p3/2 of Cl in Al2Cl6, bonded to Al; the mean of 3 at 202.15 and 2 at 202.75 in r²SCAN; its own record has a doubt; its sort is unchecked against measurements", "r²SCAN": 202.39, "HSE06": 202.34, "PBEsol": 202.46}, {"member": "α-cristobalite SiO₂(101) with 4.9 single silanols per nm²", "note": "2p3/2 of Cl in Al2Cl6, bonded to 2 Al; its own record has a doubt; its sort is unchecked against measurements", "r²SCAN": 206.19, "HSE06": 206.17, "PBEsol": 206.09}]}]}